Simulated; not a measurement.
{"formula": "Pd5P", "space_group": "C2/m", "property": "optical response and colour of a metal", "method": {"name": "r²SCAN", "program": "dft", "known_error": "In our tests on 21 metals, its reflectance near 633 nm missed the measured one by 4 percentage points in the median, but by 19 to 28 in copper, TiN and AuAl₂, and in an earlier test by 38 in VN."}, "notes": ["The spectrum is that of independent particles, without local fields or spin–orbit coupling. The free electrons' damping isn't calculated, but taken as 0.1 eV. The transitions between bands are smeared by 0.1 eV, and their lifetimes, which would smooth peaks and dips, are left out.", "A reflectance is a flat surface's at normal incidence, and the colour is that of its mirror reflection in daylight. They and ε are means over polarisations. The film is free-standing and has that mean ε, and the sunlight is AM1.5G. The sphere is far smaller than the wavelength, and a value for a range is a mean over photon energy.", "The lowest plasmon is taken as the first energy at which ε₁ rises through zero with an ε₂ under 2, or under 5 if that zero is sharp."], "structure": {"cell": {"a": 5.481, "b": 8.757, "c": 8.071, "beta": 112.75}, "sites": [["Pd", "4g", 0, 0.1666, 0], ["Pd", "4i", 0.2196, 0, 0.4593], ["Pd", "4i", 0.3005, 0, 0.8337], ["Pd", "8j", 0.0295, 0.2686, 0.6792], ["P", "4i", 0.3064, 0, 0.2021]], "relaxed_in": "r²SCAN", "starting_structure": "a calculated one, made by putting other elements into a structure from the Materials Project or the Crystallography Open Database and relaxing it with the learned potential PET-OMat"}, "values": {"unscreened_plasma_energy_of_free_electrons_eV": 4.44, "least_unscreened_plasma_energy_over_polarisations_eV": 4.23, "polarisation_of_plasmon_and_onset": "in the direction in which the crystal conducts best", "lowest_plasmon_eV": null, "interband_onset_eV": null, "reflectance_percent": {"450 nm": 50, "550 nm": 55, "633 nm": 60, "650 nm": 61}, "permittivity_at_633_nm": {"ε1": -7.0, "ε2": 17}, "interband_ε2": {"0.5 eV": 67, "0.75 eV": 40, "1 eV": 36, "1.25 eV": 33, "1.5 eV": 25, "2 eV": 16, "3 eV": 10, "5 eV": 6.4}, "plasmonic_quality_−ε1/ε2_at_633_nm": 0.42, "colour_CIELAB": {"L*": 79, "a*": 2, "b*": 5, "C*": 6}, "sunlight_absorbed_by_an_opaque_piece_percent": 38, "daylight_through_a_10_nm_film_percent": 29, "width_of_hyperbolic_range_eV": 0.0, "absorption_of_a_small_sphere_in_water_um2_per_um3": {"400 to 700 nm": 20, "700 to 1350 nm": 4.9}, "mean_interband_ε2_from_800_to_2500_nm": 38}, "ground_state": {"method": "r²SCAN", "program": "dft", "energy_above_hull_meV_per_atom": 26, "magnetic_order": "none"}, "notes_on_the_results": {"notes": ["The free electrons' plasma energy is 4.44 eV (4.8 at 40° from c, 4.3 at 17° from a and 4.2 along b). The plasmon is given for light polarised in the direction in which the crystal conducts best. That polarisation's ε₁ first rises through zero at 5.90 eV, but with an ε₂ of 4.6 that is too damped to count as a plasmon. With such a loss a zero counts only if its width is under a fifth of its energy, and this one's width is 4.57 eV. That polarisation has no plasmon up to 24 eV.", "For light polarised in the direction in which the crystal conducts best, the ε₂ of the transitions between bands is already over 1 at 0.3 eV, the lowest energy that is looked at, so no onset is given.", "At 633 nm, depending on the polarisation, the reflectance runs from 59 to 62%, a contrast of 3 points.", "The absorption of a small sphere of it in water has no strong, clear peak between 0.5 and 5 eV, but rises to 66 μm² per μm³ by 5 eV. The sphere's plasmon needs ε₁ near −3.5 and a small ε₂.", "From 4.94 eV to 6.71 eV, ε₁ is negative for one polarisation and positive for another, and that is the widest of several such stretches. But to count as hyperbolic it has to be larger in size than ε₂ in both, and no such range is 0.05 eV wide. Within that stretch it comes nearest at 5.92 eV, where ε is −0.86 + 5.0i along b and 0.77 + 4.5i at 22° from a."]}, "run_times": {"this_property": ["r²SCAN single point with independent-particle optics (12 atoms, 360 k-points, 180-point k-mesh for the optics, 202 bands, k·p interpolation between the k-points): 73 s on 16 vCPUs (AMD EPYC)."]}}